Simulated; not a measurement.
{"formula": "Ta5NbSn2", "space_group": "P-4m2", "property": "relaxed structure and formation energy", "method": {"name": "r²SCAN", "program": "dft", "known_error": "On alloys and other crystals with few anions or none in our tests, it missed measured formation enthalpies by 0.05 eV per atom and volumes by 1.5% on average. Its competing phases and elements may have used one too. Put on one zero, their energies agreed within 0.13 meV per atom in nine of ten, but about one magnetic run in fifty ended in another state."}, "notes": ["A learned potential took the relaxation's first steps, and DFT finished it. No distortion of lower symmetry was looked for, except any that an order of spins or orbitals brings, so the crystal may be unstable against one.", "The values with spin–orbit coupling rest on a further run, with no atom moved. All the others leave it out.", "The hull is built from a list of measured and predicted phases of these elements, in the same method. Most of those were relaxed by a learned potential and then loosely by DFT, which in a few left the potential's cell as it was.", "In our tests the cohesive energies of 22 transition metals missed by 0.4 eV per atom on average, and a compound carries its elements' errors in proportion.", "The states at the Fermi level are averaged over about 0.1 eV.", "A label such as Ta1 counts that element's sites, in the structure's order.", "The formation energy is relative to bcc Ta, bcc Nb and grey Sn.", "Our list of phases has no other structure of this formula, so none was compared.", "r²SCAN puts grey tin, the reference for Sn, about 0.1 eV per atom too far below white tin, the metal (against the real difference in Mehl et al., arXiv:2010.07168). So a metal's formation energy can be about 0.1 eV too high for each Sn atom, as our fit to measured intermetallics also finds, with a wide scatter. That changes its energy above the hull only where elemental Sn is a competing phase."], "values": {"formation_energy_eV_per_atom": -0.108, "energy_above_hull_meV_per_atom": 4, "cohesive_energy_eV_per_atom": 6.7, "band_gap_eV": 0.0, "states_at_fermi_level_per_eV_per_atom": 1.16, "unenhanced_sommerfeld_coefficient_mJ_per_K2_per_mol_of_atoms": 2.73, "density_g_per_cm3": 13.81, "volume_Å3_per_atom": 18.56, "magnetic_order": "none", "formation_energy_with_spin_orbit_eV_per_atom": -0.115, "band_gap_with_spin_orbit_eV": 0.0, "states_at_fermi_level_with_spin_orbit_per_eV_per_atom": 1.16, "dimensions_of_bonding": 3, "is_polar": false, "nearest_neighbours_Å": {"Ta–Nb": 2.63, "Ta–Ta": 2.63, "Ta–Sn": 2.95}, "neighbours": {"Ta1": "2 Nb at 2.63 Å (180° apart), 4 Sn at 2.97 Å and 8 Ta at 3.25 Å", "Ta2": "8 Ta (2 at 2.63 to 2.68 and 6 at 3.21 to 3.25 Å), 4 Sn (2 at 2.95 and 2 at 2.96 Å) and 2 Nb at 3.26 Å", "Nb": "10 Ta (2 at 2.63 and 8 at 3.26 Å, the nearest two 180° apart) and 4 Sn at 2.96 Å", "Sn": "10 Ta (4 at 2.95, 4 at 2.96 and 2 at 2.97 Å) and 2 Nb at 2.96 Å [icosahedron]"}, "lowest_mixture_of_other_formulas": [{"formula": "Ta13Sn3", "space_group": "Pmmm", "share_of_atoms": 0.769, "formation_energy_eV_per_atom": -0.091, "structure_is_from": "our own calculations"}, {"formula": "Nb6Sn5", "space_group": "Immm", "share_of_atoms": 0.227, "formation_energy_eV_per_atom": -0.183, "structure_is_from": "the Materials Project"}, {"formula": "NbSn2", "space_group": "Fddd", "share_of_atoms": 0.004, "formation_energy_eV_per_atom": -0.114, "structure_is_from": "the Materials Project"}], "energy_above_that_mixture_meV_per_atom": 4}, "structure": {"cell": {"a": 5.314, "c": 5.258}, "sites": [["Ta", "1a", 0, 0, 0], ["Ta", "4k", 0.2525, 0.5, 0.2485], ["Nb", "1d", 0, 0, 0.5], ["Sn", "2g", 0, 0.5, 0.7483]], "relaxed_in": "r²SCAN", "before_relaxation": {"source": "a calculated one from the Open Quantum Materials Database", "space_group": "P-4m2", "cell": {"a": 5.33, "c": 5.29}, "sites": [["Ta", "1a", 0, 0, 0], ["Ta", "4k", 0.2521, 0.5, 0.2491], ["Nb", "1d", 0, 0, 0.5], ["Sn", "2g", 0, 0.5, 0.749]]}}, "notes_on_the_results": {"notes": ["The relaxed crystal is itself among the listed phases, one from OQMD.", "No lower state came from starting with parallel or opposed spins. The first, coarse run had moments, which died in the relaxation."]}, "run_times": {"relaxation_and_ground_state": ["The learned potential PET-MAD, first guess at the structure, which DFT may not use (8 atoms): 9 s on 4 vCPUs (Intel Xeon).", "r²SCAN single point, 9 runs (8 atoms): from 11 s (250 k-points, light settings) to 26 s (588 k-points) on 4 vCPUs (AMD EPYC), summing to 3.1 min.", "r²SCAN single point, 2 runs (spin-polarised, light settings): 16 s (8 atoms, 250 k-points) and 20 s (16 atoms, 5×5×5 k-mesh) on 16 vCPUs (AMD EPYC).", "r²SCAN relaxation (8 atoms, 250 k-points, spin-polarised, 6 steps): 17 s on 16 vCPUs (AMD EPYC).", "r²SCAN single point with band energies (8 atoms, 288 k-points, bands at 158 k-points): 35 s on 4 vCPUs (AMD EPYC).", "r²SCAN single point with density of states (8 atoms, 128 k-points, 1,024-point k-mesh for the density of states): 23 s on 4 vCPUs (AMD EPYC).", "r²SCAN+SOC single point with density of states (8 atoms, 128 k-points, 1,024-point k-mesh for the density of states): 24 s on 16 vCPUs (AMD EPYC).", "Together these used 37 vCPU-minutes."]}}